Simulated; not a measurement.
{"formula": "SnVO4", "space_group": "Cmmm", "property": "dielectric response", "method": {"name": "r²SCAN+U (U = 1 eV on V) finite displacements for the vibrations and the Born charges, by forces and Berry phases, and HSE06 perturbation theory for the electronic permittivity, at 0 K, in its magnetic order", "program": "dft", "known_error": "In our tests of this method on magnetic insulators in which HSE06 gave a value, most of them with a U, the electronic permittivity was typically 5% from the measured one (12 crystals, whose mean errors reached 10%), and the static one typically 7% (15, many measured at room temperature, whose mean errors reached 21%)."}, "notes": ["Perturbation theory here doesn't take r²SCAN with spin, so the electronic permittivity is HSE06's, on the same structure.", "The indices and the reflectance, at normal incidence, hold well below the gap and above the vibrations, and the polarisability is by Clausius and Mossotti's relation. A single permittivity is a mean over directions, and the single index and the reflectance follow from the mean electronic permittivity. The principal indices are listed lowest first, and the birefringence is their spread.", "Tensors have x along a and y in the plane of a and b, and a Born tensor is that of the atom at its site's listed position, with a row for each direction of the field. An element's sites are numbered in the structure's order.", "The listed frequencies are harmonic, at Γ and transverse, with each degenerate set given once. Stability away from Γ wasn't calculated.", "The values leave out spin–orbit coupling.", "The remaining notes are on the crystal's structure and ground state.", "r²SCAN+U can choose the wrong magnetic order, or give one to a crystal that really has none.", "A U can give moments to a compound with one d electron that really has none, as it does the metal SrVO₃, and VO₂, whose ions really pair."], "caution": "Some of these results are doubtful; see the notes after them.", "structure": {"cell": {"a": 6.476, "b": 6.521, "c": 3.107}, "sites": [["Sn", "2a", 0, 0, 0], ["V", "2c", 0.5, 0, 0.5], ["O", "4h", 0.208, 0, 0.5], ["O", "4i", 0, 0.3138, 0]], "relaxed_in": "r²SCAN+U (U = 1 eV on V)", "starting_structure": "a calculated one from the Materials Project"}, "values": {"static_permittivity": 40.6, "electronic_permittivity": 5.3, "ionic_permittivity": 35.2, "refractive_index": 2.3, "principal_refractive_indices": [2.135, 2.338, 2.426], "birefringence": 0.29, "reflectance_below_the_gap": 0.156, "electronic_polarisability_Å3_per_formula_unit": 9.23, "static_permittivity_tensor": [[46.8, 0, 0], [0, 12.9, 0], [0, 0, 62.0]], "electronic_permittivity_tensor": [[5.47, 0, 0], [0, 4.56, 0], [0, 0, 5.88]], "born_charges_e": [{"site": "Sn", "mean": 4.95, "tensor": [[5.33, 0, 0], [0, 5.15, 0], [0, 0, 4.38]]}, {"site": "V", "mean": 5.72, "tensor": [[6.83, 0, 0], [0, 3.1, 0], [0, 0, 7.23]]}, {"site": "O1", "mean": -2.78, "tensor": [[-4.62, 0, 0], [0, -1.36, 0], [0, 0, -2.35]]}, {"site": "O2", "mean": -2.56, "tensor": [[-1.46, 0, 0], [0, -2.77, 0], [0, 0, -3.45]]}], "infrared_active_frequencies_cm-1": [108, 208, 270, 342, 356, 366, 525, 560, 607], "permittivity_that_each_adds": [12.8, 11.4, 2.1, 5.88, 0.0, 0.93, 1.47, 0.02, 0.67], "other_optical_frequencies_cm-1": [141, 417, 451, 499, 594, 789], "highest_polar_longitudinal_frequency_cm-1": 854}, "ground_state": {"method": "r²SCAN+U", "program": "dft", "energy_above_hull_meV_per_atom": 27, "magnetic_order": "ferromagnetic"}, "notes_on_the_results": {"notes": ["Of the 35.2 that the ions add to the mean permittivity, 12.8 comes from the vibration at 108 cm⁻¹ (kinetic energy 72% V and 23% Sn), 11.4 from that at 208 cm⁻¹ (75% O and 20% Sn) and 5.88 from that at 342 cm⁻¹ (76% O and 19% Sn). The polar vibrations' mean frequency, weighted by what each adds and taken over inverse squares, is 155 cm⁻¹.", "The lowest optical vibration's kinetic energy is 72% V and 23% Sn, and the highest one's 100% O.", "Where the gap without exact exchange is narrow or closed, as it is here, HSE06's electronic permittivity can be far off.", "The structure's symmetry forbids piezoelectricity.", "For comparison, the crystal was relaxed again and calculated wholly in PBEsol, with a U of 2.4 eV on V. Its volume there is 0.2% larger. That gives a mean electronic permittivity of 6.61 and a static one of 39.4, with the lowest vibration at 113 cm⁻¹. That relaxation, and any run in PBEsol with phonons or Berry phases, count in this record's times, but not in its values."]}, "run_times": {"this_property": ["r²SCAN+U finite-difference Γ-point phonons with their ground state (6 atoms, 320 k-points, spin-polarised): 1.9 min on 16 vCPUs (AMD EPYC).", "r²SCAN+U single point with Berry-phase polarisation, 9 runs (6 atoms, 768 k-points, spin-polarised): 30 s to 2.4 min each on 4 vCPUs, summing to 10 min.", "r²SCAN+U single point with Berry-phase polarisation, 2 runs (6 atoms, 768 k-points, spin-polarised): 32 to 43 s each on 16 vCPUs.", "HSE06 single point (6 atoms, 128 k-points, spin-polarised): 63 s on 16 vCPUs (AMD EPYC).", "HSE06 DFPT permittivity and Born charges with their ground state (6 atoms, 128 k-points, 128-point k-mesh for the field's response in a reduced basis, 504-point k-mesh for the sum of the electric susceptibility, 4×4×4 k-mesh for the exact exchange in that response, spin-polarised): 12 min on 32 vCPUs (AMD EPYC).", "PBEsol+U single point, 5 runs (6 atoms, spin-polarised): from 4 s (128 k-points) to 8 s (72 k-points, light settings) on 4 vCPUs, summing to 30 s.", "PBEsol+U search for the lowest filling of the orbitals, 2 runs (6 atoms, 54 k-points, spin-polarised, light settings): 4 to 5 s each on 4 vCPUs (Intel Xeon).", "PBEsol+U relaxation (6 atoms, 128 k-points, spin-polarised, 6 steps): 6 s on 4 vCPUs (AMD EPYC 9R45).", "PBEsol+U single point with band energies, 3 runs (6 atoms, 576 k-points, spin-polarised): from 6 s (bands at 10 k-points) to 15 s (bands at 157 k-points) on 4 vCPUs, summing to 34 s.", "PBEsol+U DFPT Γ-point phonons, permittivity and Born charges with their ground state (6 atoms, 320 k-points, 640-point k-mesh for the field's response in a reduced basis, 1,400-point k-mesh for the sum of the electric susceptibility, spin-polarised): 1.7 min on 16 vCPUs (Intel Xeon).", "Together these used 8.9 vCPU-hours."]}}